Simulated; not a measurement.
{"formula": "Ta4CuP", "space_group": "P4/mcc", "property": "plasma frequency and Fermi velocity", "method": {"name": "r²SCAN", "program": "The DFT code and BoltzTraP2 26.3.1", "known_error": "In our tests on 28 metals, its plasma frequencies missed the measured ones by 13% in the median and were mostly too high, most of all in the magnets Fe and FeSn, at 1.7 and 2.6 times the measured."}, "notes": ["BoltzTraP2 interpolated the bands from 273 irreducible k-points. The sums over the Fermi surface are at 300 K, without spin–orbit coupling. The plasma frequency is Drude's, unscreened. All electrons are taken to have one mean free path λ, which isn't calculated. Correlations that make electrons heavier are left out."], "structure": {"cell": {"a": 6.108, "c": 5.024}, "sites": [["Ta", "8m", 0.1644, 0.3415, 0], ["Cu", "2a", 0, 0, 0.25], ["P", "2c", 0.5, 0.5, 0.25]], "relaxed_in": "r²SCAN", "starting_structure": "a calculated one from the Alexandria database"}, "values": {"plasma_frequency_eV": 3.37, "rms_fermi_velocity_1e5_m_per_s": 3.09, "resistivity_times_mean_free_path_1e-16_ohm_m2": 14.3, "lowest_plasma_frequency_eV": 3.37, "highest_plasma_frequency_eV": 3.38, "resistivity_times_mean_free_path_along_best_axis_1e-16_ohm_m2": 13.8, "resistivity_times_mean_free_path_along_worst_axis_1e-16_ohm_m2": 14.6}, "ground_state": {"method": "r²SCAN", "program": "dft", "energy_above_hull_meV_per_atom": 69, "magnetic_order": "none"}, "notes_on_the_results": {"notes": ["The plasma frequency is 3.37 eV in the ab plane and 3.38 along c, with a root mean square of 3.37. On their own k-mesh, these sums have 0.71 states per eV and atom at the Fermi level.", "The resistivity times λ is 14.6 × 10⁻¹⁶ Ω m² in the ab plane and 13.8 along c, with a harmonic mean of 14.3."]}, "run_times": {"this_property": ["r²SCAN single point with band energies (12 atoms, 250 k-points, bands at 54 k-points): 32 s on 4 vCPUs (Intel Xeon).", "r²SCAN single point with band energies, 4 runs (12 atoms, 250 k-points): from 6 s (bands at 120 k-points) to 11 s (bands at 320 k-points) on 16 vCPUs (AMD EPYC), summing to 34 s.", "BoltzTraP2, band interpolation and Boltzmann transport, 3 runs (12 atoms, 7 bands): from 3 s (273 irreducible k-points) to 4 s (120 irreducible k-points) on 4 vCPUs (AMD EPYC), summing to 11 s.", "Together these used 12 vCPU-minutes."]}}